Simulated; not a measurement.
{"formula": "BaNbRuAs2", "space_group": "I-4m2", "property": "Bader charges", "method": {"name": "r²SCAN, with Bader's analysis of the density", "program": "our DFT code", "known_error": "In our tests on over 100 crystals, our DFT code's and VASP's mean charges of an element differed by 0.01 e in the median, and by about 0.3 e at most, in perchlorates, where our DFT code's match a calculation with all the electrons."}, "notes": ["A Bader charge is not an oxidation state: in a salt it's usually smaller, and in an alloy it also counts how the atoms share the space.", "Our own script averages the atoms' charges, and gives any maximum of the density on a bond between two like atoms of a non-metal or metalloid to those atoms.", "Electrons between the atoms, as in an electride, count as an atom's unless the density has a maximum there."], "structure": {"cell": {"a": 4.007, "c": 14.042}, "sites": [["Ba", "2a", 0, 0, 0], ["Nb", "2c", 0, 0.5, 0.25], ["Ru", "2d", 0, 0.5, 0.75], ["As", "4e", 0, 0, 0.364]], "relaxed_in": "r²SCAN", "starting_structure": "a calculated one from the Alexandria database"}, "values": {"mean_charges_e": {"Ba": 1.33, "Nb": 1.26, "Ru": -0.45, "As": -1.07}, "mean_basin_volumes_Å3": {"Ba": 26.3, "Nb": 15.0, "Ru": 20.4, "As": 25.5}}, "ground_state": {"method": "r²SCAN", "program": "our DFT code", "energy_above_hull_meV_per_atom": 66, "magnetic_order": "none"}, "run_times": {"this_property": ["Our DFT code, r²SCAN single point with Bader charges (5 atoms, 800 k-points): 18 s on 4 vCPUs (Intel Xeon)."]}}